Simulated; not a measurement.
{"formula": "Ba3Ca3As2P4", "space_group": "P-62m", "property": "refractive index and optical absorption", "method": {"name": "r²SCAN+rVV10 by independent particles, moved to HSE06's gap, without excitons, local fields, phonons or spin–orbit coupling", "program": "dft", "known_error": "In our tests on 54 crystals with direct gaps over 1.2 eV, it missed the refractive index measured below the gap by 3% on average, while Abbe numbers were about a quarter too high, and absorption near the edge was often only half the measured."}, "notes": ["Local fields, which are strong in a molecule or a molecular ion, would lower the index most along its bonds, and can halve the birefringence."], "caution": "The crystal's structure or ground state is in some doubt; see the notes after the results.", "values": {"refractive_index_at_long_wavelengths": 2.74, "electronic_permittivity": 7.49, "refractive_index_at_589_nm": 3.34, "refractive_index_at_589_nm_by_polarisation": {"across c": 2.93, "along c": 4.03}, "birefringence_at_long_wavelengths": 0.564, "birefringence_at_589_nm": 1.096, "abbe_number": null, "onset_of_direct_absorption_at_1_per_μm_eV": 1.75, "onset_above_band_gap_eV": 1.03, "onset_of_direct_absorption_at_10_per_μm_eV": 2.11, "direct_absorption_at_589_nm_per_μm": 9.7, "efficiency_of_an_ideal_solar_cell_0.5_μm_thick_by_direct_absorption_percent": 9.4}, "structure": {"cell": {"a": 8.04, "c": 6.265}, "sites": [["Ba", "3f", 0.3693, 0, 0], ["Ca", "3g", 0.6833, 0, 0.5], ["As", "2e", 0, 0, 0.2076], ["P", "4h", "1/3", "2/3", 0.3211]], "relaxed_in": "r²SCAN+rVV10", "starting_structure": "a calculated one from the Open Quantum Materials Database"}, "ground_state": {"method": "r²SCAN+rVV10", "program": "dft", "energy_above_hull_meV_per_atom": 35, "magnetic_order": "none"}, "notes_on_the_results": {"notes": ["Every transition is moved up by 0.45 eV, which makes the least direct gap 1.09 eV, as in HSE06. The band gap in HSE06 is 0.72 eV, and without phonons nothing is absorbed between the two.", "The transition across r²SCAN+rVV10's least direct gap, at A, is forbidden or nearly so: its Kane energy 2|p|²/m is under 0.01 eV. The first transition at that point whose mean Kane energy is 1 eV or more lies 1.74 eV higher.", "Direct absorption that is under 1 per μm, but can still matter in a thick piece, begins at the least direct gap of 1.09 eV.", "The polarisations' onsets lie close together: their spread, from where one reaches 1 per μm to where all do, is 0.03 eV.", "Up to 8 eV, the mean ε₂, smoothed by 0.1 eV, has peaks of 4.0 at 2.3 eV, 7.3 at 3.0 eV and 10 at 4.7 eV.", "Light of 589 nm lies above the direct gap, so the index there is the real part of a complex one, which we haven't tested and which can change fast with the wavelength. The mean index doesn't rise from 656 nm to 486, where it is 3.29 and 3.03, so it has no Abbe number.", "Sunlight (AM1.5G) offers 59.4 mA/cm² above the band gap of 0.72 eV, of which a film 500 nm thick on a mirror, with no reflection at its front, absorbs 24.2 by direct transitions. With only the radiative loss of a perfect absorber with that gap, a film's efficiency would be 9.4%. With so indirect a gap a real film also absorbs with a phonon's help, as silicon does, and could be far more efficient.", "The onsets share the error of HSE06's gap. In our tests on 27 semiconductors to which it gave under 1 eV, HSE06 missed the measured gap by 0.2 eV on average.", "The remaining notes are on the crystal's structure and ground state.", "In r²SCAN+rVV10, a gap as narrow as this crystal's is often half the real one, or less."]}, "run_times": {"this_property": ["HSE06 single point with band energies (12 atoms, 80 k-points, bands at 4 k-points): 46 s on 16 vCPUs (AMD EPYC).", "r²SCAN+rVV10 single point with independent-particle optics (12 atoms, 150 k-points, 147 bands, k·p interpolation between the k-points): 53 s on 4 vCPUs (AMD EPYC).", "r²SCAN+rVV10 single point with independent-particle optics (12 atoms, 150 k-points, 1 k-point for the optics, 50 empty bands): 43 s on 4 vCPUs (AMD EPYC).", "Together these used 19 vCPU-minutes."]}}